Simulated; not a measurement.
{"fragment": "CH2CH2OH", "formula": "C2H5O", "covered_by": "CO*, 12 in the cell, or 10.7 a nm²", "face": "Mo(110)", "about": "Part of a network of reactions for the thermal atomic layer deposition of Mo on itself. The slab was cut from the crystal at rev-vdW-DF2's lattice (a = 3.149 Å), and is 6.7 Å thick, with its lowest 50% of atoms held. In rev-vdW-DF2's tests of this slab with Cl, CO and an adatom, a finer k-mesh than the energies' moved an energy of adsorption by up to 0.03 eV (1.5%), a wider cell (where the site was the same) by 0.02 eV (0.8%), and more held layers by 0.02 eV (0.9%), where the percentages are of those energies' mean size. ", "method": "Plane-wave PAW DFT in our DFT code. rev-vdW-DF2 made the structures and vibrations, from starts that learned potentials proposed, and r²SCAN+rVV10, optB88-vdW and RPBE are single points on those structures. optB88-vdW is close kin to rev-vdW-DF2, so their agreement shows little. RPBE has no dispersion, so it binds large fragments too weakly, to the slab and to each other. A star marks what is adsorbed. Energies are electronic, with no zero-point energy unless they say so. PET-MAD ran with D3 dispersion. The slab is Mo64, with its lowest 32 atoms held, in a cell of 1.12 nm² by 22.5 Å, with a dipole correction. Its k-mesh is 2×2 shifted for structures and 3×3 for energies, which are extrapolated from a Gaussian smearing of 0.2 eV. Each energy had a search for lower electronic states. rev-vdW-DF2's also tested for a magnet, and the other methods have spin only where it found one. In a bond or a structure the slab's atoms are marked (s) and the layer's (l), and z is from the slab's highest atom under the layer alone. Atoms count as bonded within 1.22 times the sum of their covalent radii plus 0.1 Å, and hollows of different stacking aren't told apart. Wavenumbers are with the slab held still, so by the reduced mass the stretch of a bond to one of its atoms is too low, by up to about half where that atom is much the lighter. The layer is held still too, so the stretch of a heavy atom's bond to one of its light atoms can be several times too low. The layer's copies are spectators, and whatever the equation names is added to them. Every structure has that same count, which stay whole on the slab but are arranged anew, and its energy is taken against the layer alone, as its own search arranged it, which needn't be the lowest way. What is added can squeeze the spectators into the rest of a small cell, which can cost more than on a wide face at this coverage. Only a metal atom that is added, bare or in a complex, may bond to spectators, and not if one of its ligands is their like. Any other bond to one counts as another species, and so as another step. Whether such a layer would form, or last at a process's temperature, isn't tested here.", "the_layer_alone_in_rev-vdW-DF2": {"copies_by_their_bonds": {"C to 1 Mo": 8, "C to 3 Mo": 4}}, "known_errors": ["Against 9 binding energies of H, O and small molecules on Ru, Rh and Ir, derived from measurements, the mean absolute error was 0.33 eV (29% of the mean size) in rev-vdW-DF2, 0.49 (43%) in r²SCAN+rVV10, 0.33 (29%) in optB88-vdW and 0.29 (25%) in RPBE. In rev-vdW-DF2, all of them were too strong. RPBE's error is mostly that of NH₃ and two alkanes, which it binds too weakly or not at all. In rev-vdW-DF2, 7 differences between them of over 0.2 eV (0.61 on average) were 25% off, and 100% had the right sign. So rev-vdW-DF2 missed our pass mark (0.2 eV and 25%, with differences under 50% off and 85% right in sign). Trends between faces are barely tested. No measured case had a halogen, a precursor or a large ligand, or was on Mo or a compound.", "That check is of clean faces. Among spectators only two values were checked, water's binding among O on Ru and CO's barrier to burning among O on Rh (with 0.44 of a layer, against the measured 0.5), and the mean absolute error was 0.18 eV (20% of the mean size) in rev-vdW-DF2, 0.33 (37%) in r²SCAN+rVV10, 0.18 (21%) in optB88-vdW and 0.27 (30%) in RPBE. These are too few for a pass.", "A lower arrangement may exist. A fragment that is no step's reactant has seldom had such a start.", "Of 161 random states and tops on covered faces, a search twice as long from another seed found one lower by over 0.1 eV for 29 (18%), by 1.12 eV at most, and only a higher one for 25. It found one for 1 of the 2 that had none.", "In 14 random cases with no spin in the narrower cells, VASP's r²SCAN+rVV10 gave the saddles' heights over their two ends within 0.008 eV of this program's on average (1.0% of their mean size), and 0.04 eV at worst."], "search": "The learned potential PET-MAD relaxed 72 starts, and then 80 changes to the lowest. One more had DFT's state on the clean face, held while the spectators settled. Some were set aside, as it bonded to a spectator (10 starts); it broke up (3 starts). Another learned potential relaxed the lowest again. DFT relaxed 6 of the proposed structures.", "reaction": "2 CH4(g) + H2O(g) → CH2CH2OH* + 2.5 H2(g)", "its_energy_eV": {"covered": {"rev-vdW-DF2": 1.9, "r²SCAN+rVV10": 1.82, "optB88-vdW": 1.97, "RPBE": 4.16, "range": "2.34 eV, 95% of their mean size (0.15 eV without RPBE)", "signs": "agree"}, "clean": {"rev-vdW-DF2": 0.9, "r²SCAN+rVV10": 0.91, "optB88-vdW": 0.89, "RPBE": 2.19}}, "rise_from_the_clean_face_eV": {"rev-vdW-DF2": 1.0, "r²SCAN+rVV10": 0.91, "optB88-vdW": 1.09, "RPBE": 1.97, "range": "1.06 eV, 85% of their mean size (0.18 eV without RPBE)", "signs": "agree"}, "in_rev-vdW-DF2": {"bonded": "C to 2 Mo; H to 1 Mo; O to 2 Mo", "bonded_on_the_clean_face": "C to 2 Mo; H to 1 Mo; O to 2 Mo", "bonds_to_the_slab_Å": {"C1–Mo(s)": [2.34, 2.37], "H2–Mo(s)": [2.15], "O7–Mo(s)": [2.25, 2.5]}, "own_bonds_Å": {"C1–H2": 1.12, "C1–H3": 1.1, "C1–C4": 1.5, "C4–H5": 1.09, "C4–H6": 1.1, "C4–O7": 1.49, "O7–H8": 0.98}, "bader_charge_e": -0.29, "bader_charges_e": {"C1": -0.41, "H2": 0.0, "H3": 0.07, "C4": 0.35, "H5": 0.09, "H6": 0.09, "O7": -1.1, "H8": 0.6}, "work_function_eV": {"the_layer_alone": 6.63, "with_it": 6.15}, "wavenumbers_cm-1": "154 203 258 293 329 346 376 560 606 795 908 1011 1074 1138 1219 1224 1344 1368 1452 2765 2972 2992 3061 3470", "to_the_nearest_spectators_Å": ["H8–C(l) 2.13", "H5–O(l) 2.26", "H6–O(l) 2.30"], "structure_Å": "C1 0.00 0.00 1.93; H2 0.26 1.09 2.01; H3 0.88 -0.44 2.43; C4 -1.21 -0.25 2.78; H5 -1.20 -1.24 3.25; H6 -1.37 0.53 3.54; O7 -2.42 -0.22 1.91; H8 -3.20 -0.44 2.47; Mo(s) 0.57 -1.20 0.00; Mo(s) -0.30 1.26 -0.06; Mo(s) -2.15 -1.27 -0.07; Mo(s) -3.05 1.25 -0.01; C(l) -5.04 -1.31 1.88; O(l) 0.27 -2.91 2.82; O(l) -2.12 2.55 2.74"}, "run_times": ["a search for a fragment's layers with the learned potential PET-MAD (104 atoms): 2,762 s on 16 vCPUs (AMD EPYC).", "anneals by molecular dynamics, and relaxations with a learned potential, and not DFT (88 atoms): 91 s on one shared H100.", "relaxations with a learned potential, and not DFT, 2 runs (88 to 96 atoms): 1 s each on one shared H100.", "rev-vdW-DF2 relaxation of a slab in our DFT code, 10 runs (88 to 96 atoms): 81 to 396 s each on 16 vCPUs (AMD EPYC, Intel Xeon).", "rev-vdW-DF2 single point on a slab in our DFT code, with a search for lower electronic states, 3 runs (88 to 96 atoms): 35 to 438 s each on 16 vCPUs (AMD EPYC, Intel Xeon).", "a search for a fragment's poses with the learned potential PET-MAD (72 atoms): 413 s on 16 vCPUs (AMD EPYC).", "a search for a fragment's poses among spectators with the learned potential PET-MAD (96 atoms): 999 s on 16 vCPUs (Intel Xeon).", "a search for spectators' places around a held fragment with the learned potential PET-MAD (96 atoms): 171 s on 16 vCPUs (AMD EPYC).", "r²SCAN+rVV10 single point on a slab in our DFT code, with a search for lower electronic states, 2 runs (88 to 96 atoms): 129 to 391 s each on 16 vCPUs (AMD EPYC, Intel Xeon).", "optB88-vdW single point on a slab in our DFT code, with a search for lower electronic states, 2 runs (88 to 96 atoms): 55 to 80 s each on 16 vCPUs (AMD EPYC, Intel Xeon).", "RPBE single point on a slab in our DFT code, with a search for lower electronic states, 2 runs (88 to 96 atoms): 42 to 48 s each on 16 vCPUs (AMD EPYC).", "rev-vdW-DF2 force constants of an adsorbate by finite differences in our DFT code, 2 runs (96 atoms): 477 to 508 s each on 16 vCPUs (AMD EPYC)."]}